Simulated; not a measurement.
{"material": "amorphous C₅₁Si₃₁N₁₈ at 2.903 g/cm³", "nominal_atomic_percent": {"C": 51.0, "N": 18.0, "Si": 31.0}, "how_its_cells_were_made": "Learned potentials (NEPs) cooled 6 melts of about 100 atoms (starting temperature 4400 to 4800 K) at 9.6 to 39 K/ps, at the stated density. Of several coolings of each, the amorphous one of lowest energy was annealed by the learned potential PET-MAD. The amorphous ones were 6 from NEP89. VASP, in r²SCAN+rVV10 without spin, then relaxed each glass's atoms at 0 K. Springs hindered gas molecules from forming while it was hot. The density is an input. So fast a quench leaves far more dangling bonds than a real film has, and the composition may really crystallise or unmix.", "cell": "Number 3 of 6. One cell's values scatter about the glass's.", "atoms_in_the_cell": {"C": 51, "N": 18, "Si": 31}, "structure": {"method": "A learned potential's quench, last relaxed in r²SCAN+rVV10 by our DFT code.", "cubic_cell_side_angstrom": 9.975, "positions_angstrom": {"C": [[3.84, 6.49, 5.98], [4.2, 6.29, 1.47], [6.32, 1.79, 8.76], [2.19, 4.59, 5.01], [0.39, 1.29, 9.3], [6.43, 7.35, 8.88], [1.84, 7.4, 5.0], [8.18, 1.45, 5.83], [4.53, 1.33, 6.37], [7.16, 3.42, 4.34], [3.21, 7.43, 6.93], [8.71, 8.71, 4.68], [1.6, 2.94, 2.39], [5.14, 6.91, 2.39], [9.22, 5.73, 0.42], [7.15, 1.02, 4.71], [5.37, 9.21, 8.02], [1.86, 9.5, 6.52], [2.28, 8.12, 6.23], [2.71, 6.07, 4.94], [0.52, 9.26, 6.17], [4.68, 6.58, 3.75], [0.16, 9.23, 4.74], [6.49, 9.32, 7.05], [0.54, 7.78, 2.77], [6.27, 6.89, 5.75], [9.9, 5.18, 2.9], [7.34, 7.37, 7.88], [0.27, 0.7, 4.3], [8.4, 8.34, 5.97], [0.67, 6.14, 0.21], [8.62, 6.87, 8.31], [7.06, 4.56, 3.62], [3.05, 5.76, 2.3], [7.1, 7.96, 6.59], [5.51, 3.64, 6.45], [9.59, 1.59, 5.13], [1.01, 8.07, 4.13], [3.44, 6.11, 3.67], [4.97, 7.27, 5.04], [5.2, 8.09, 8.79], [9.95, 2.99, 5.19], [9.07, 0.95, 9.05], [6.97, 4.64, 2.14], [9.55, 8.49, 6.87], [6.98, 6.67, 0.02], [9.69, 7.89, 8.1], [4.67, 2.77, 5.88], [8.29, 6.38, 9.65], [6.52, 1.75, 0.34], [6.72, 2.16, 3.9]], "N": [[8.11, 3.8, 7.66], [8.86, 0.22, 1.95], [5.94, 2.05, 2.78], [5.51, 4.86, 8.53], [2.08, 2.34, 6.99], [4.91, 8.74, 4.61], [1.72, 3.42, 9.57], [8.64, 5.29, 5.78], [4.31, 9.76, 1.63], [2.42, 8.46, 9.7], [3.13, 5.78, 9.01], [9.06, 2.89, 1.15], [0.74, 4.89, 7.54], [6.55, 9.38, 2.48], [3.32, 1.08, 9.28], [2.85, 1.6, 4.36], [4.41, 3.7, 0.92], [1.72, 0.2, 1.78]], "Si": [[2.73, 1.02, 6.0], [6.46, 3.48, 8.02], [1.28, 3.73, 6.36], [0.27, 9.21, 1.6], [8.34, 1.39, 0.71], [3.45, 7.49, 8.73], [7.76, 0.81, 7.61], [1.67, 1.28, 3.17], [1.59, 5.04, 9.03], [4.72, 0.96, 8.21], [3.27, 3.82, 2.25], [9.04, 5.25, 7.41], [2.95, 9.88, 0.59], [5.03, 8.72, 2.85], [3.53, 3.23, 4.48], [8.27, 3.46, 5.84], [8.89, 6.8, 3.06], [7.91, 9.79, 3.39], [4.47, 5.16, 9.88], [1.21, 6.2, 1.97], [5.98, 3.22, 1.45], [6.87, 6.48, 1.78], [8.78, 4.48, 1.65], [5.65, 0.09, 5.55], [7.59, 6.02, 4.73], [0.74, 7.98, 9.64], [1.96, 1.96, 8.63], [0.74, 2.64, 0.79], [5.78, 0.68, 1.63], [5.27, 5.46, 6.76], [0.81, 3.97, 3.85]]}}, "density": {"method": "It's an input.", "g_per_cm3": 2.9}, "pressure": {"method": "The static pressure at that density, in r²SCAN+rVV10 by our DFT code.", "known_error": "It was within 1.5 GPa of VASP's in 19 films. It depends on the quench, and isn't a prediction of a deposited film's stress.", "gpa": 5.5}, "thermal_conductivity": {"method": "Calculated by the harmonic theory of Allen and Feldman, in r²SCAN+rVV10 without spin, by our plane-wave PAW DFT code. That relaxed the cell's atoms again at its volume, to 0.003 eV/Å, and found its force constants by perturbation theory, at 500 eV and the k-point (¼, ¼, ¼). They were interpolated to 4×4×4 wavevectors. The long-ranged forces of the Born charges are left out in this cell, where the filled and empty levels at that k-point, which may be a defect's, lie within 0.5 eV, and the levels there are smeared by 0.05 eV. A mode's diffusivity sums its couplings to the others by the heat flux, and we gave that sum's delta function a Gaussian's standard deviation of 2.1 meV, which is four spacings of the lower half of the modes. The modes have Bose–Einstein statistics, and the structure is frozen at every temperature. Anharmonicity, the long free paths of sound waves, any electrons' heat and a film's interfaces are left out.", "known_error": "It failed its check, and can read far too low. For 17 films of silicon nitride, silicon and carbon at room temperature, it gave a median 0.7 of the measured value, and 0.4 to 1.0 for eight in ten. It told them apart no better than one constant does. Hydrogenated silicon came out at a third of the measured value, and a bulk diamond-like carbon at under a tenth. Three carbon films read 0.8 to 1.5 at room temperature, and 0.4 to 0.9 at 100 K.", "cautions": ["Some of these results are doubtful; see the notes after them."], "at_300_k_w_per_m_k": 1.37, "along_x_y_and_z_at_300_k_w_per_m_k": [1.39, 1.22, 1.49], "by_temperature_w_per_m_k": {"100 K": 0.495, "150 K": 0.816, "200 K": 1.06, "250 K": 1.24, "300 K": 1.37, "400 K": 1.53, "500 K": 1.63, "600 K": 1.68}, "notes_on_the_results": {"cautions": ["In this cell, halving or doubling the Gaussian changes the value at 300 K by 10%.", "In this cell, halving or doubling the Gaussian changes the value at 100 K by 25%."]}}, "run_times": ["r²SCAN+rVV10 relaxation, perturbation theory and Allen–Feldman sums in our DFT code (100 atoms): 512 s on 16 vCPUs (AMD EPYC)."]}